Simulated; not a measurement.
{"formula": "ThReB4", "space_group": "Cmmm", "property": "optical response and colour of a metal", "method": {"name": "r²SCAN", "program": "dft", "known_error": "In our tests on 21 metals, its reflectance near 633 nm missed the measured one by 4 percentage points in the median, but by 19 to 28 in copper, TiN and AuAl₂, and in an earlier test by 38 in VN."}, "notes": ["The spectrum is that of independent particles, without local fields or spin–orbit coupling. The free electrons' damping isn't calculated, but taken as 0.1 eV. The transitions between bands are smeared by 0.1 eV, and their lifetimes, which would smooth peaks and dips, are left out.", "A reflectance is a flat surface's at normal incidence, and the colour is that of its mirror reflection in daylight. They and ε are means over polarisations. The film is free-standing and has that mean ε, and the sunlight is AM1.5G. The sphere is far smaller than the wavelength, and a value for a range is a mean over photon energy. The dip is the lowest clear local minimum from 390 to 750 nm, and its place is only rough.", "The lowest plasmon is taken as the first energy at which ε₁ rises through zero with an ε₂ under 2, or under 5 if that zero is sharp. The strongest peak of energy loss can lie far higher. Over 8 eV ε₁ often grazes zero, so the plasmon can be many eV wide, and another zero could have counted. Its energy hasn't been tested against measurement."], "values": {"unscreened_plasma_energy_of_free_electrons_eV": 3.06, "least_unscreened_plasma_energy_over_polarisations_eV": 2.54, "polarisation_of_plasmon_and_onset": "along a", "lowest_plasmon_eV": 20.21, "interband_onset_eV": null, "reflectance_percent": {"450 nm": 42, "550 nm": 41, "633 nm": 44, "650 nm": 44}, "permittivity_at_633_nm": {"ε1": 9.4, "ε2": 15}, "dip_in_reflectance": {"wavelength_nm": 570, "reflectance_percent": 40}, "interband_ε2": {"0.5 eV": 24, "0.75 eV": 22, "1 eV": 17, "1.25 eV": 20, "1.5 eV": 15, "2 eV": 14, "3 eV": 14, "5 eV": 13}, "colour_CIELAB": {"L*": 70, "a*": 2, "b*": -1, "C*": 2}, "sunlight_absorbed_by_an_opaque_piece_percent": 55, "daylight_through_a_10_nm_film_percent": 32, "width_of_hyperbolic_range_eV": 0.0, "absorption_of_a_small_sphere_in_water_um2_per_um3": {"400 to 700 nm": 9.3, "700 to 1350 nm": 5.2}, "mean_interband_ε2_from_800_to_2500_nm": 19}, "structure": {"cell": {"a": 7.479, "b": 9.57, "c": 3.739}, "sites": [["Th", "4i", 0, 0.1985, 0], ["Re", "4g", 0.3182, 0, 0], ["B", "4h", 0.1307, 0, 0.5], ["B", "4j", 0, 0.411, 0.5], ["B", "8q", 0.2186, 0.345, 0.5]], "relaxed_in": "r²SCAN", "starting_structure": "a calculated one from the Materials Project"}, "ground_state": {"method": "r²SCAN", "program": "dft", "energy_above_hull_meV_per_atom": 0, "magnetic_order": "none"}, "notes_on_the_results": {"notes": ["The free electrons' plasma energy is 3.06 eV (3.6 along a, 2.5 along b and 3.0 along c). The plasmon is given for light polarised along a, where the crystal conducts best. That polarisation's ε₁ first rises through zero at 0.83 eV, but with an ε₂ of 24 that is too damped to count as a plasmon. The lowest zero that is sharp, or has little loss, is the plasmon at 20.21 eV.", "Up to 8 eV, the mean ε₂ of the transitions between bands has a local peak of 16 at 4.2 eV. For light polarised along a, the ε₂ of the transitions between bands is already over 1 at 0.3 eV, the lowest energy that is looked at, so no onset is given. A clear window, in which it stays under 1 just above the plasmon, is looked for only where the plasmon lies under 5 eV.", "At 633 nm, depending on the polarisation, it reflects 44% along a, 45% along b and 42% along c, a contrast of 3 points.", "The absorption of a small sphere of it in water has no strong, clear peak between 0.5 and 5 eV, but rises to 37 μm² per μm³ by 5 eV. The sphere's plasmon needs ε₁ near −3.5 and a small ε₂.", "From 6.15 eV to 6.94 eV, ε₁ is negative for one polarisation and positive for another, and that is the widest of several such stretches. But to count as hyperbolic it has to be larger in size than ε₂ in both, and no such range is 0.05 eV wide. Within that stretch it comes nearest at 6.40 eV, where ε is 0.90 + 9.5i along a, −0.47 + 8.9i along b and −1.3 + 12i along c."]}, "run_times": {"this_property": ["r²SCAN single point with independent-particle optics (12 atoms, 432 k-points, 79 empty bands): 15 min on 4 vCPUs (AMD EPYC)."]}}